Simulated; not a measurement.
{"formula": "Mg30CrSnO32", "space_group": "P4/mmm", "property": "effective masses", "method": {"name": "r²SCAN+U without spin–orbit coupling or phonons, as the bare bands' conductivity masses, averaged over each edge's carriers at 300 K", "program": "The DFT code and BoltzTraP2 26.3.1"}, "notes": ["A carrier's mass is the harmonic mean over directions.", "The distance to the next band is the least at one k-point, among the states within 0.1 eV of the edge.", "The moments are held in their order, which a real crystal may have lost at 300 K. Another order, even of nearly the same energy, can halve or double a heavy mass.", "Values are capped at 50 mₑ. A heavier mass is only rough, and the interpolation's noise can make it far too light.", "The calculated cell is nearly 64 copies of a smaller one. That folds the bands, so the next band can be the same one, brought from another wavevector.", "These masses can depend strongly on the U, and with the same U two codes differed by a quarter in one of our tests. Real carriers in such a crystal may hop as small polarons, which are left out.", "The remaining notes are on the crystal's structure and ground state.", "In our tests on oxides, the gap in r²SCAN with a U missed measured ones by 0.5 eV on average, and was about as often too wide as too narrow.", "r²SCAN+U can choose the wrong magnetic order, or give one to a crystal that really has none."], "caution": "Some of these results are doubtful; see the notes after them.", "values": {"electron_mass_mₑ": 0.82, "electron_density_of_states_mass_mₑ": 0.74, "effective_density_of_conduction_states_at_300_K_per_cm3": 1.6e+19, "distance_to_the_next_conduction_band_of_its_spin_eV": 0.54, "hole_mass_mₑ": 44, "hole_masses_by_direction_mₑ": {"in the ab plane": 29, "along c": "over 50"}, "hole_density_of_states_mass_mₑ": 8.0, "effective_density_of_valence_states_at_300_K_per_cm3": 5.7e+20, "distance_to_the_next_valence_band_of_its_spin_eV": 0.6}, "structure": {"cell": {"a": 8.522, "c": 8.483}, "sites": [["Mg", "1a", 0, 0, 0], ["Mg", "1b", 0, 0, 0.5], ["Mg", "2e", 0, 0.5, 0.5], ["Mg", "2f", 0, 0.5, 0], ["Mg", "4j", 0.2491, 0.2491, 0], ["Mg", "4k", 0.2455, 0.2455, 0.5], ["Mg", "8s", 0.2493, 0, 0.2494], ["Mg", "8t", 0.2439, 0.5, 0.2457], ["Cr", "1c", 0.5, 0.5, 0], ["Sn", "1d", 0.5, 0.5, 0.5], ["O", "2g", 0, 0, 0.2495], ["O", "2h", 0.5, 0.5, 0.2316], ["O", "4i", 0, 0.5, 0.2481], ["O", "4l", 0.2479, 0, 0], ["O", "4m", 0.2465, 0, 0.5], ["O", "4n", 0.2386, 0.5, 0], ["O", "4o", 0.2296, 0.5, 0.5], ["O", "8r", 0.2505, 0.2505, 0.2502]], "relaxed_in": "r²SCAN+U (U = 1 eV on Cr)", "starting_structure": "a calculated one from the Materials Project"}, "ground_state": {"method": "r²SCAN+U", "program": "dft", "energy_above_hull_meV_per_atom": 87, "magnetic_order": "antiferromagnetic"}, "notes_on_the_results": {"notes": ["Holes: 29.2 mₑ in the ab plane and over 100000 along c, with a harmonic mean of 43.9. Their density-of-states mass, with all bands and valleys, is 7.99 mₑ. At the edge's own wavevector, the next band of its spin lies 0.63 eV lower. Among the states within 0.1 eV of the edge, that vertical distance falls to about 0.60 eV.", "The gap of these bands, 1.43 eV, is well under HSE06's, 2.72, but HSE06 can overstate the gaps of such compounds, so either may be the nearer."], "on_the_method": {"known_error": "We have no test on magnets or on bands as narrow as its holes', whose masses depend strongly on the functional and the U, and whose real carriers often hop as small polarons."}}, "run_times": {"this_property": ["r²SCAN+U single point with band energies, 6 runs (128 atoms, 36 k-points, spin-polarised): from 75 s (bands at 1 k-point) to 58 min (bands at 320 k-points) on 16 vCPUs (Intel Xeon), summing to 94 min.", "BoltzTraP2, band interpolation and Boltzmann transport (128 atoms, 4 bands, 87 irreducible k-points): 2 s on 4 vCPUs (Intel Xeon).", "Together these used 25 vCPU-hours."]}}